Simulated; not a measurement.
{"formula": "Bi5Al2O12", "space_group": "C2/m", "property": "magnetic moments under pressure", "method": {"name": "r²SCAN, from cells of slightly less and more volume with the shape and atoms relaxed, at 0 K", "program": "dft", "known_error": "In our tests of r²SCAN on three strongly magnetic metals, the net moment's fall with pressure was within 12% of the measured one in two of them, but three times too small in YFe₂, and in 29 crystals whose d ln m/d ln V was 1 or more, another meta-GGA found no magnetic order in half, and typically differed by a factor of two in the rest."}, "notes": ["The values leave out spin–orbit coupling.", "The remaining notes are on the crystal's structure and ground state.", "Without a U, r²SCAN can turn an insulating oxide or halide with moments into a metal.", "r²SCAN can give a metal moments that are too large, or that the real one lacks, and can choose the wrong order."], "caution": "Some of these results are doubtful; see the notes after them.", "values": {"log_moment_slope_with_log_volume": null, "hydrostatic_bulk_modulus_GPa": 131}, "structure": {"cell": {"a": 12.463, "b": 5.971, "c": 7.015, "beta": 106.53}, "sites": [["Bi", "2a", 0, 0, 0], ["Bi", "4i", 0.3134, 0, 0.6581], ["Bi", "4i", 0.3224, 0, 0.152], ["Al", "4h", 0, 0.2347, 0.5], ["O", "4i", 0.0016, 0, 0.6838], ["O", "4i", 0.4999, 0, 0.679], ["O", "8j", 0.1298, 0.2386, 0.0667], ["O", "8j", 0.158, 0.2667, 0.5791]], "relaxed_in": "r²SCAN", "starting_structure": "a calculated one from the Alexandria database"}, "ground_state": {"method": "r²SCAN", "program": "dft", "energy_above_hull_meV_per_atom": 76, "magnetic_order": "ferromagnetic", "kind_of_order_is_decided_in_this_method": false}, "notes_on_the_results": {"notes": ["With 2% less and more volume (steps of 0.02 in ln V), and the shape and atoms relaxed, in the same magnetic order, the pressure changes by +2.81 and −2.41 GPa, which is a bulk modulus of 131 GPa. Each 1% of volume changes a by 0.30%, b by 0.25% and c by 0.35%, and the angles too.", "The integral of the spin density's size, which is 0.06 μB per atom, changes by −0.64% when squeezed and by −0.03% when stretched. Those make no single slope, as where the spin state changes. The squeezed side alone gives a d ln m/d ln V of 0.32 and the stretched side −0.01, and neither counts as a result.", "The remaining notes are on the crystal's structure and ground state.", "The magnetic order is undecided, since the lowest states are too close to rank with confidence.", "By the formula's charges, its Bi has a partly filled s shell, so in the real crystal those ions may split into two valences, and have no moments. In our tests the lowest forms of BaBiO₃, SrBiO₃ and BiO₂ had two Bi sites and no moments."]}, "run_times": {"this_property": ["r²SCAN relaxation in a fixed cell, 9 runs (19 atoms, 392 k-points, spin-polarised): from 59 s (4 steps) to 2.2 min (7 steps) on 16 vCPUs (AMD EPYC), summing to 14 min."]}}